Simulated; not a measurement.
{"formula": "MnHC2O3", "space_group": "P2_1/c", "property": "electric field gradients and quadrupole couplings", "method": {"name": "r²SCAN", "program": "dft", "known_error": "In our tests on 74 crystals, none a known magnet or with a U, 83 quadrupole couplings lay typically 10% from the measured ones, but small ones can be far off, and in four salts with nearly degenerate d orbitals Fe's Mössbauer splittings were mostly 1.6 to 3 times too large."}, "notes": ["The gradients are for atoms at rest. Vzz is the tensor's principal value of largest size. A coupling is the size of eQVzz/h, for the isotope's tabulated quadrupole moment Q (Stone, IAEA, INDC(NDS)-0833, 2021). A site's number counts its element's sites in the structure's order.", "The gradients are those of the magnetic state, whose order, uneven filling of the orbitals or slight distortion can give a site a gradient or an asymmetry that the structure's symmetry forbids. Where it makes a site's atoms differ, the largest is given. An NQR line leaves out the hyperfine field of that order, which would split it.", "Our tests had no ²H. Where water or a CH₃, NH₃ or NH₄ group turns, a measured coupling is an average, and can be far smaller.", "The remaining notes are on the crystal's structure and ground state.", "r²SCAN can choose the wrong magnetic order, or give one to a crystal that really has none."], "caution": "The crystal's structure or ground state is in some doubt; see the notes after the results.", "values": {"sites": {"Mn": {"Vzz_1e21_V_per_m2": 3.72, "asymmetry": 0.11, "Vzz_axis": "at 67° to its shortest bond (to O)", "isotope": "55Mn", "quadrupole_coupling_size_MHz": 29.7, "highest_NQR_line_MHz": 8.89}, "H": {"Vzz_1e21_V_per_m2": 3.91, "asymmetry": 0.01, "isotope": "2H", "quadrupole_coupling_size_MHz": 0.27, "highest_NQR_line_MHz": 0.203}, "C1": {"Vzz_1e21_V_per_m2": 3.43, "asymmetry": 0.54}, "C2": {"Vzz_1e21_V_per_m2": 3.28, "asymmetry": 0.63}, "O1": {"Vzz_1e21_V_per_m2": -12.0, "asymmetry": 0.77, "isotope": "17O", "quadrupole_coupling_size_MHz": 7.4, "highest_NQR_line_MHz": 2.03}, "O2": {"Vzz_1e21_V_per_m2": 10.3, "asymmetry": 0.07, "isotope": "17O", "quadrupole_coupling_size_MHz": 6.36, "highest_NQR_line_MHz": 1.91}, "O3": {"Vzz_1e21_V_per_m2": -13.9, "asymmetry": 0.55, "isotope": "17O", "quadrupole_coupling_size_MHz": 8.6, "highest_NQR_line_MHz": 2.45}}}, "structure": {"cell": {"a": 3.365, "b": 10.214, "c": 8.686, "beta": 102.14}, "sites": [["Mn", "4e", 0.2025, 0.1159, 0.4202], ["H", "4e", 0.1407, 0.6422, 0.8314], ["C", "4e", 0.3517, 0.082, 0.9451], ["C", "4e", 0.4439, 0.5491, 0.3935], ["O", "4e", 0.1691, 0.1794, 0.8774], ["O", "4e", 0.2198, 0.5971, 0.9316], ["O", "4e", 0.3791, 0.6092, 0.2641]], "relaxed_in": "r²SCAN", "starting_structure": "a measured one from the Crystallography Open Database"}, "ground_state": {"method": "r²SCAN", "program": "dft", "energy_above_hull_meV_per_atom": 245, "magnetic_order": "antiferromagnetic"}, "notes_on_the_results": {"notes": ["Among the atoms of Mn, Vzz lies along 2 different directions.", "By Löwdin's projections, Mn's d orbitals hold 5.23 electrons, and dxy + dx²−y² − (dxz + dyz)/2 − dz² is +0.02, with z along the axis of Vzz. These counts move charge from anions to cations, so they compare only between sites with like neighbours, and to about 0.03 electron. A positive imbalance makes Vzz more positive, but uneven p orbitals, which aren't counted, often outweigh it.", "The remaining notes are on the crystal's structure and ground state.", "Without a U, the gap in r²SCAN of a compound with moments on an open d shell can be several times too narrow."]}, "run_times": {"this_property": ["r²SCAN single point with electric field gradients (56 atoms, 72 k-points, spin-polarised): 58 s on 16 vCPUs (AMD EPYC).", "r²SCAN single point (56 atoms, 72 k-points, spin-polarised): 1.7 min on 16 vCPUs (AMD EPYC).", "Together these used 42 vCPU-minutes."]}}